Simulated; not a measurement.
{"formula": "Rb3SbSe3", "space_group": "P2_13", "property": "relaxed structure and formation energy", "method": {"name": "r²SCAN+rVV10", "program": "dft"}, "notes": ["A learned potential took the relaxation's first steps, and DFT finished it. No distortion of lower symmetry was looked for, except any that an order of spins or orbitals brings, so the crystal may be unstable against one.", "The values with spin–orbit coupling rest on a further run, with no atom moved. All the others leave it out.", "The hull is built from a list of measured and predicted phases of these elements, in the same method. Most of those were relaxed by a learned potential and then loosely by DFT, which in a few left the potential's cell as it was.", "A label such as Rb1 counts that element's sites, in the structure's order.", "The formation energy is relative to bcc Rb, rhombohedral Sb and trigonal Se.", "Our list of phases has no other structure of this formula, so none was compared.", "The gap in r²SCAN+rVV10 is typically 20 to 30% too narrow, by our tests."], "values": {"formation_energy_eV_per_atom": -1.128, "energy_above_hull_meV_per_atom": 0, "cohesive_energy_eV_per_atom": 3.04, "band_gap_eV": 2.64, "gap_is_direct": true, "least_direct_gap_eV": 2.64, "density_g_per_cm3": 3.97, "volume_Å3_per_atom": 36.74, "magnetic_order": "none", "formation_energy_with_spin_orbit_eV_per_atom": -1.126, "band_gap_with_spin_orbit_eV": 2.56, "least_direct_gap_with_spin_orbit_eV": 2.56, "dimensions_of_bonding": 3, "is_polar": false, "nearest_neighbours_Å": {"Sb–Se": 2.58, "Rb–Se": 3.37}, "neighbours": {"Rb1": "6 Se (3 at 3.63 and 3 at 3.73 Å) [RbSe₆ octahedron, angles 84 to 105°]", "Rb2": "6 Se (3 at 3.38 and 3 at 3.52 Å) [RbSe₆ octahedron, angles 69 to 106°]", "Rb3": "6 Se (3 at 3.37 and 3 at 3.54 Å)", "Sb": "3 Se at 2.58 Å [SbSe₃ trigonal pyramid]", "Se": "1 Sb at 2.58 Å and 6 Rb at 3.37 to 3.73 Å"}, "shortest_distances_of_other_pairs_Å": {"Rb–Sb": 3.79, "Rb–Rb": 3.95}, "lowest_mixture_of_other_formulas": [{"formula": "Rb3SbSe4", "space_group": "Pnma", "share_of_atoms": 0.686, "formation_energy_eV_per_atom": -1.032, "structure_is_from": "the Materials Project"}, {"formula": "Rb2Se", "space_group": "Pnma", "share_of_atoms": 0.257, "formation_energy_eV_per_atom": -1.264, "structure_is_by_analogy": true}, {"formula": "Sb", "share_of_atoms": 0.057}], "energy_above_that_mixture_meV_per_atom": -95}, "measured": ["Measured at an unlisted temperature: a = 10.152 Å (Bronger et al., Zeitschrift für anorganische und allgemeine Chemie 625, 435, 1999; COD 1520907). The relaxed volume is 1.7% smaller. In the measured cell, the relaxed fractional coordinates put every atom within 0.06 Å of its measured place.", "Measured: volume 37.37 Å³/atom (diffraction)."], "structure": {"cell": {"a": 10.095}, "sites": [["Rb", "4a", 0.0733, 0.0733, 0.0733], ["Rb", "4a", 0.3126, 0.3126, 0.3126], ["Rb", "4a", 0.8196, 0.8196, 0.8196], ["Sb", "4a", 0.5293, 0.5293, 0.5293], ["Se", "12b", 0.0036, 0.2135, 0.3965]], "relaxed_in": "r²SCAN+rVV10", "before_relaxation": {"source": "a measured one from the Crystallography Open Database", "space_group": "P2_13", "cell": {"a": 10.152}, "sites": [["Rb", "4a", 0.074, 0.074, 0.074], ["Rb", "4a", 0.3117, 0.3117, 0.3117], ["Rb", "4a", 0.8163, 0.8163, 0.8163], ["Sb", "4a", 0.528, 0.528, 0.528], ["Se", "12b", 0.005, 0.2117, 0.4]]}}, "notes_on_the_results": {"notes": ["The Rb₂Se in the mixture lies 3 meV per atom below a measured form, which is in space group Fm-3m (COD 1535077).", "The relaxed crystal is itself among the listed phases, one from the Materials Project, and the Materials Project or the COD lists a sample in its space group.", "No moments survive from a start with parallel spins.", "The band gap is direct, at a point near k = (0.39, 0, 0). The conduction bands are as low at a point near k = (0.44, 0.44, 0.44), to within 0.01 eV. Here k is in the reciprocal axes of the conventional cell."], "on_the_method": {"known_error": "On compounds with a large volume per atom in our tests, it missed measured formation enthalpies by 0.06 eV per atom and volumes by 1.7% on average. Its competing phases and elements may have used any of our builds. Put on one zero, their energies agreed within 0.13 meV per atom in nine of ten, but about one magnetic run in fifty ended in another state."}}, "run_times": {"relaxation_and_ground_state": ["r²SCAN+rVV10 single point (28 atoms, 3×3×3 k-mesh, spin-polarised): 19 s on 16 vCPUs (AMD EPYC).", "r²SCAN+rVV10 single point (28 atoms, 2×2×2 k-mesh): 22 s on 4 vCPUs (AMD EPYC).", "r²SCAN+rVV10 relaxation, 2 runs (28 atoms): 20 s (54 k-points, 2 steps) and 31 s (3×3×3 k-mesh, 7 steps) on 16 vCPUs (AMD EPYC).", "r²SCAN+rVV10 single point with band energies, 4 runs (28 atoms, 3×3×3 k-mesh): from 13 s (bands at 4 k-points) to 35 s (bands at 22 k-points) on 16 vCPUs (AMD EPYC), summing to 1.8 min.", "r²SCAN+rVV10+SOC single point with band energies, 2 runs (28 atoms, 2×2×2 k-mesh, bands at 10 k-points): 47 to 70 s each on 16 vCPUs (AMD EPYC).", "Together these used 80 vCPU-minutes."]}}